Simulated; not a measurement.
{"formula": "TaV8W3", "space_group": "P3m1", "property": "plasma frequency and Fermi velocity", "method": {"name": "r²SCAN", "program": "The DFT code and BoltzTraP2 26.3.1", "known_error": "In our tests on 28 metals, its plasma frequencies missed the measured ones by 13% in the median and were mostly too high, most of all in the magnets Fe and FeSn, at 1.7 and 2.6 times the measured."}, "notes": ["BoltzTraP2 interpolated the bands from 147 irreducible k-points. The sums over the Fermi surface are at 300 K, without spin–orbit coupling. The plasma frequency is Drude's, unscreened. All electrons are taken to have one mean free path λ, which isn't calculated. Correlations that make electrons heavier are left out."], "values": {"plasma_frequency_eV": 3.24, "rms_fermi_velocity_1e5_m_per_s": 3.25, "resistivity_times_mean_free_path_1e-16_ohm_m2": 16.1, "lowest_plasma_frequency_eV": 2.69, "highest_plasma_frequency_eV": 3.48, "resistivity_times_mean_free_path_along_best_axis_1e-16_ohm_m2": 14.7, "resistivity_times_mean_free_path_along_worst_axis_1e-16_ohm_m2": 20.0}, "structure": {"cell": {"a": 4.954, "c": 8.072}, "sites": [["Ta", "1a", 0, 0, 0], ["V", "1b", "1/3", "2/3", 0.0621], ["V", "1b", "1/3", "2/3", 0.5612], ["V", "3d", 0.164, 0.836, 0.3142], ["V", "3d", 0.5026, 0.4974, 0.8093], ["W", "1a", 0, 0, 0.6219], ["W", "1c", "2/3", "1/3", 0.1235], ["W", "1c", "2/3", "1/3", 0.5011]], "relaxed_in": "r²SCAN", "starting_structure": "a calculated one from the Alexandria database"}, "ground_state": {"method": "r²SCAN", "program": "dft", "energy_above_hull_meV_per_atom": 26, "magnetic_order": "none"}, "notes_on_the_results": {"notes": ["The plasma frequency is 3.48 eV in the ab plane and 2.69 along c, with a root mean square of 3.24. On their own k-mesh, these sums have 0.54 states per eV and atom at the Fermi level.", "The resistivity times λ is 14.7 × 10⁻¹⁶ Ω m² in the ab plane and 20.0 along c, with a harmonic mean of 16.1."]}, "run_times": {"this_property": ["r²SCAN single point with band energies (12 atoms, 320 k-points, bands at 54 k-points): 32 s on 4 vCPUs (AMD EPYC).", "r²SCAN single point with band energies, 2 runs (12 atoms, 320 k-points): 17 s (bands at 147 k-points) and 32 s (bands at 320 k-points) on 16 vCPUs (AMD EPYC).", "BoltzTraP2, band interpolation and Boltzmann transport, 2 runs (12 atoms, 8 bands): 3 s (147 irreducible k-points) and 4 s (54 irreducible k-points) on 4 vCPUs (AMD EPYC).", "Together these used 16 vCPU-minutes."]}}